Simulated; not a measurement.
{"formula": "Ca2Fe(BO3)2", "space_group": "P-1", "property": "altermagnetism and spin splitting", "method": {"name": "r²SCAN+U (U = 2.5 eV on Fe)", "program": "dft", "known_error": "Its classing of a given order agreed with a second analysis for all 137 antiferromagnets in our tests, so it is as sure as the calculated order and structure."}, "notes": ["The remaining notes are on the crystal's structure and ground state.", "In our tests on oxides, the gap in r²SCAN with a U missed measured ones by 0.5 eV on average, and was about as often too wide as too narrow.", "r²SCAN+U can choose the wrong magnetic order, or give one to a crystal that really has none."], "caution": "The crystal's structure or ground state is in some doubt; see the notes after the results.", "structure": {"cell": {"a": 5.062, "b": 5.061, "c": 6, "alpha": 64.49, "beta": 87.95, "gamma": 59.84}, "sites": [["Ca", "2i", 0.1943, 0.5261, 0.6873], ["Fe", "1a", 0, 0, 0], ["B", "2i", 0.4538, 0.2063, 0.2438], ["O", "2i", 0.2225, 0.0125, 0.6837], ["O", "2i", 0.2691, 0.1485, 0.1378], ["O", "2i", 0.3243, 0.5022, 0.2731]], "relaxed_in": "r²SCAN+U (U = 2.5 eV on Fe)", "starting_structure": "a calculated one from the Alexandria database"}, "values": {"is_altermagnet": false, "largest_spin_moment_within_a_sphere_μB": 3.45}, "ground_state": {"method": "r²SCAN+U", "program": "dft", "energy_above_hull_meV_per_atom": 27, "magnetic_order": "antiferromagnetic"}, "notes_on_the_results": {"notes": ["In the calculated order, spins are opposed in 2/3 of the Fe–Fe pairs at 5.06 Å and in all at 5.96 Å. The real crystal's pattern can be another.", "It isn't an altermagnet, since a translation takes one spin's atoms to the other's, which makes the two spins' bands the same at every k-point. None of the orders that were searched is one.", "The remaining notes are on the crystal's structure and ground state.", "The lowest calculated mixture of competing phases rests on the fitted energy of Fe, with which that metal's compounds are usually off by 0.1 eV for each of its atoms, and seldom by over 0.3. Alloys and other metal-rich compounds of Fe are left out in r²SCAN+U, and one of them might lower the mixture."]}}